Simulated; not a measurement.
{"formula": "GdCrIrO6", "space_group": "P-31c", "property": "magnetic ordering temperature, exchange couplings and magnons", "method": {"name": "r²SCAN linear response, with a classical Monte Carlo", "program": "The DFT code and UppASD 6.0.2"}, "notes": ["The spins are turned slightly, with all the electrons free to relax, and the energy is mapped on E = −Σ J e·e over pairs of unit vectors, so a positive J favours parallel spins.", "The response leaves out the U with which the crystal was relaxed.", "The Curie–Weiss temperature is much rougher than an ordering temperature, and can have the wrong sign where couplings compete.", "A coupling's neighbours are the number of such pairs that an atom of its first site has, on average.", "The values leave out spin–orbit coupling.", "The remaining notes are on the crystal's structure and ground state.", "The magnetic orders were compared without spin–orbit coupling, which is strong on Ir, and can change which is lowest.", "r²SCAN+U can choose the wrong magnetic order, or give one to a crystal that really has none."], "caution": "Some of these results are doubtful; see the notes after them.", "structure": {"cell": {"a": 5.102, "c": 9.819}, "sites": [["Gd", "2b", 0, 0, 0], ["Cr", "2c", "1/3", "2/3", 0.25], ["Ir", "2d", "2/3", "1/3", 0.25], ["O", "12i", 0.0022, 0.3654, 0.6419]], "relaxed_in": "r²SCAN+U (U = 1 eV on Cr)", "starting_structure": "a calculated one from the Open Quantum Materials Database"}, "values": {"curie_temperature_K": 243, "mean_field_temperature_K": 574, "curie_weiss_temperature_K": -167, "model_keeps_the_order": true, "magnon_bandwidth_meV": 125, "spin_wave_stiffness_meV_Å2": 89, "exchange_stiffness_pJ_per_m": 2.3, "mean_spins_with_what_they_induce_μB": {"Gd": 6.96, "Cr": 2.36, "Ir": 2.31}, "chief_couplings": [{"pair": "Cr–Ir", "distance_Å": 2.95, "neighbours": 3, "spins": "opposed", "J_meV": -53.7}, {"pair": "Cr–Ir", "distance_Å": 4.91, "neighbours": 2, "spins": "opposed", "J_meV": -1.4}, {"pair": "Cr–Ir", "distance_Å": 5.89, "neighbours": 3, "spins": "opposed", "J_meV": -1.9}, {"pair": "Gd–Cr", "distance_Å": 3.83, "neighbours": 6, "spins": "parallel", "J_meV": 0.24}, {"pair": "Gd–Ir", "distance_Å": 3.83, "neighbours": 6, "spins": "opposed", "J_meV": -2.1}, {"pair": "Cr–Cr", "distance_Å": 5.1, "neighbours": 6, "spins": "parallel", "J_meV": -3.1}, {"pair": "Ir–Ir", "distance_Å": 5.1, "neighbours": 6, "spins": "parallel", "J_meV": -3.9}]}, "ground_state": {"method": "r²SCAN+U", "program": "dft", "energy_above_hull_meV_per_atom": 51, "magnetic_order": "ferrimagnetic"}, "notes_on_the_results": {"notes": ["In this calculation it has a gap of only 0.07 eV. That is judged on a k-mesh, between whose points so narrow a gap may close. The moment on O (0.17 μB) counts as induced, and not as a spin. Induced moments are by Hirshfeld's partitioning. The couplings are from the second of two responses, since the first showed spins that the preliminary run lacked.", "All of one atom's couplings add up to: Gd +12.8, Cr +155, Ir +153 meV. In such a sum each counts as positive where it favours this order. The model fades them out between 7 and 14 Å, and each sum is of the faded ones, though the chief couplings are given whole. In the model, parallel spins lie 124 meV per spin above this order, with the structure held.", "In the model this order is stable against every small turn, so no spiral, canting or other order lies lower.", "Near its ordering temperature its more weakly coupled spins have lost most of their order, which loosens the ties among the rest. So that temperature is from a second Monte Carlo, on a larger sample that is shaped for the stiffness left there. It is only an estimate, and may be the temperature at which the order spreads across one of that sample's layers. In a ferrimagnet the Curie–Weiss temperature describes only the susceptibility far above the transition, and says little about the transition itself.", "The magnons are from linear spin-wave theory without anisotropy. Their stiffness is the geometric mean of three principal values that run from 27 to 160 meV Å². The highest magnons lie above this calculation's gap of about 0.07 eV, though the theory assumes that they lie far below the electrons' own excitations. So their bandwidth may be far too high.", "The response is on a k-mesh of 500 points, with a smearing of 0.1 eV. The DFT code warned that this smearing is too wide for a gap on that mesh, so the couplings may be far from those at 0 K.", "Moments on 4d and 5d elements, here Ir, often shrink when they're turned far, which this model leaves out.", "With the same couplings, quantum spins that all had one S would have mean-field and Curie–Weiss temperatures (S + 1)/S times as large as these classical ones. But the model's moments differ in size, and if the real spins do too, no such factor holds.", "For Cr, Mn, Fe and Ni, r²SCAN's couplings are usually too strong (judging by Alaei et al., arXiv:2504.15764). Classical spins order too low, which partly hides that in the temperature.", "The remaining notes are on the crystal's structure and ground state.", "The crystal has moments on Ir, which has no U, and in our tests on such compounds so narrow a gap in r²SCAN+U was typically a seventh of HSE06's."]}, "run_times": {"this_property": ["r²SCAN single point (18 atoms, 75 k-points, spin-polarised, light settings): 78 s on 4 vCPUs (Intel Xeon).", "r²SCAN single point with exchange couplings (18 atoms, 500 k-points, spin-polarised): 82 min on 16 vCPUs (Intel Xeon).", "r²SCAN single point with exchange couplings (18 atoms, 500 k-points, spin-polarised): 8.5 min on 8 vCPUs (Intel Xeon).", "UppASD, classical Heisenberg Monte Carlo temperature scan with the model's ground state and spin waves (6 spins and 924 couplings per cell, supercells of some thousands of spins): 8.2 min on 2 vCPUs (AMD EPYC).", "UppASD, classical Heisenberg Monte Carlo temperature scan on a larger sample (a supercell of some tens of thousands of spins): 29 min on 4 vCPUs (AMD EPYC).", "Together these used 25 vCPU-hours."]}}